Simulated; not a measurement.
{"title": "Co-reactant's ligand exchange, on amorphous HfO₂ with 6.7 OH per nm²: first AlMe₂Cl monomer binds at O–H and loses Me as CH₄; and in this step H₂O replaces the grafted group's Me with OH, releasing CH₄", "sort": "co-reactant's ligand exchange", "process": "Steps of this sort occur in a co-reactant's half-cycle of atomic layer deposition. These molecules and this surface are one of many combinations that were calculated for comparison, and need not be a working process.", "equation": "O–AlMeCl* + H₂O → O–AlCl(OH)* + CH₄", "notation": "A star marks what is bound to the surface. The atoms before a grafted atom count the surface's hydrogens that its ligands have taken, and it may be bonded to more. Me is methyl.", "surface": "amorphous HfO₂ with 6.7 OH per nm², carrying the product of O–H* + AlMe₂Cl → O–AlMeCl* + CH₄. Its Al atom is bonded to one O and one OH of the face's own", "molecules": ["AlMe₂Cl, chlorodimethylaluminium (DMAC)", "H₂O, water", "CH₄, methane"], "series": [{"series": "on several surfaces: first AlMe₂Cl monomer binds at X–H and loses Me as CH₄; and in this step H₂O replaces the grafted group's Me with OH, releasing CH₄", "what_changes": "the surface", "here": "amorphous HfO₂ with 6.7 OH per nm²"}, {"series": "on amorphous HfO₂ with 6.7 OH per nm²: first a precursor of Al binds at O–H and loses Me as CH₄; and in this step H₂O replaces the grafted group's Me with OH, releasing CH₄", "what_changes": "the rest of the precursor", "here": "AlMe₂Cl monomer"}], "method": {"slab": "The slab was cut from a glass that the learned potential PET-MAD-S 1.6 quenched from the melt, and that r²SCAN+rVV10 relaxed to zero stress. Its lower part is held, and carries three split water molecules. That potential placed the water, and annealed the slab, and r²SCAN+rVV10 then chose among several forms. This is one patch of 1.2 nm² of one glass, whose sites differ from each other and from other patches'. For this record DFT relaxed all but the 49 held atoms of the slab's 110 (AlHf₂₈CH₁₆O₆₃Cl), in a periodic cell of 11.05 by 10.82 Å at 92° (1.19 nm²) that is 30 Å high. Any DFT that went into making the slab beforehand, as for its lattice constants, was done in our DFT code, another plane-wave PAW code.", "dft": "Plane-wave PAW DFT in VASP 6.6.1, with a cutoff of 500 eV, the Γ point alone, Gaussian smearing of 0.01 eV and a dipole correction. Each gas is one molecule in a box, at the same cutoff. The PAW datasets are VASP's Al, C_GW_new, Cl_h, H_GW, Hf_sv_GW and O_GW_new, whose projectors are applied in real space on slabs. Structures were converged on r²SCAN+rVV10's own forces, to 0.03 eV/Å unless a doubt says otherwise, by our optimiser, in which a learned potential only chooses the next point. Each energy is then a single point from a fresh start, with its total moment held at a whole number. Where a closed shell on a slab had orbitals that polarise easily, or a narrow gap, a start with opposed moments was tried too, and a triplet if that won, if the gap was narrow or, in r²SCAN+rVV10, if one atom had filled and empty levels close together. A molecule with a small gap was tried at other total moments. Other methods began from r²SCAN+rVV10's moments, and on a slab kept an open shell's total. The lowest state is given, and that search can miss a lower one. The values in HSE06-D3(BJ), rev-vdW-DF2 and RPBE are such single points on r²SCAN+rVV10's structures, and not those methods' own minima or saddles. RPBE has no dispersion term, so can put a state that dispersion binds, as it does a large adsorbed molecule, far too high. Short launches in RPBE start each run, seed its spins, and print the charges of r²SCAN+rVV10's orbitals, which they then hold still. Their energies and forces, of which VASP can warn, aren't used.", "search": "Paths were searched with the potential PET-MAD (PET-MAD-S 1.6, learned from r²SCAN without spin), with D3(BJ) added. From 2 choices of reacting atoms it relaxed 224 poses with the bonds half made, tried to climb from 32 of them to saddles, and drove the bonds from 20 other starts, and found 43 paths, repeats included. The choices were of these sorts: at the grafted Al, with the molecule's hydrogen going straight to the Me; at the grafted Al, with the molecule's proton passed on by an OH bonded to one Al and one Hf. A second learned potential made 153 further searches for saddles and relaxed 200 poses of the adsorbed gas. 6 of the lowest paths were then tried in DFT. The record gives one that runs downhill from the gas if there is one, and otherwise the lowest, preferring those without side reactions. Each saddle has a negative curvature in DFT, and was followed down on both sides. A lower path, or another reaction altogether, may exist. Any barrier between the gas and the path's start wasn't searched for in DFT.", "zero_point_terms": "They are harmonic, from the vibrations of 12 atoms at and around the reacting bonds, with all the others held. Each is for r²SCAN+rVV10's own states, and needn't suit a method whose value is between others. DFT's are from central differences of 0.03 Å, which soften the turning of an X–H, so that a free H₂'s or HF's reads up to about 200i cm⁻¹. "}, "known_errors": ["This sort of step missed our check against measurements. Against 4 measured apparent activation energies, of silanes with silica's OH and of water with Al–CH₃, with zero-point terms added, r²SCAN+rVV10 was off by 0.27 eV on average (31% of their mean size), and too low in 2. On the same structures the error was 0.26 eV (30%) in HSE06-D3(BJ), 0.28 eV (33%) in rev-vdW-DF2, 0.48 eV (56%) in RPBE. Of 5 differences over 0.3 eV between those cases, r²SCAN+rVV10 had the right sign in 3, and was off by 0.45 eV (55%) on average. One reference was measured in supercritical CO₂, and one is our slope through two measured rates. No barrier of a metal precursor, or on a nitride, was checked. As a rough test of energies, one molecule's ligand exchanges in r²SCAN+rVV10 released this share of a whole cycle's measured heat, which includes the film's condensation: 72% for Al₂O₃. These checks, and any counts of repeated searches, are from calculations in our DFT code, another code. On our DFT code's structures for 81 cases, VASP's barriers and energies differed from that code's by a mean 0.016 eV in r²SCAN+rVV10 (1.4% of their mean size), by 0.009 eV or less in HSE06-D3(BJ) and RPBE (under 1%), and by 0.031 eV in rev-vdW-DF2 (3%). In the 38 quickest of 64 cases that were repeated whole, r²SCAN+rVV10's values differed by a median 0.013 eV (1%). But three of those searches ended with another path or site, and had values up to fourfold, or 1.5 eV, apart.", "In 97 random steps of this kind, searched with one potential, a second search with twice the tries found a path more than 0.1 eV lower, or one with no barrier, in 16, where barriers averaged 0.9 eV. Three slower ones hadn't ended, and neither search can find a mechanism that wasn't among its routes.", "In our DFT code, a finer k-mesh moved barriers and reaction energies by under 0.01 eV on average (under 1%), and by 0.17 eV at most.", "Energies are electronic ones, extrapolated to no smearing, with no zero-point, thermal or entropy terms and no spin–orbit coupling. They hold for this slab and coverage, and the slab's size wasn't varied for this case."], "doubts": ["Some of these results are doubtful; see the notes after them."], "reacting_bonds": {"site_and_mechanism": "at the grafted Al, with the molecule's hydrogen going straight to the Me", "bonds_to_form": ["H112–C106", "Al105–O111"], "bonds_to_break": ["O111–H112", "Al105–C106"]}, "outcome": "One saddle was found on the path.", "values": [{"quantity": "barrier", "definition": "The energy of the saddle less that of the adsorbed complex. The path itself starts 0.18 eV above the latter, and no barrier between those two was calculated.", "eV": {"r²SCAN+rVV10": 0.92, "HSE06-D3(BJ)": 1.07, "rev-vdW-DF2": 0.95, "RPBE": 1.11}, "agreement": "The slab's 3 methods with dispersion span 0.15 eV, or 16% of r²SCAN+rVV10's value.", "zero_point_term_to_add_eV": {"r²SCAN+rVV10": -0.1}}, {"quantity": "saddle's energy from the gas", "definition": "The energy of the saddle less that of the reactants apart. It's negative where the saddle lies below the gas's level.", "eV": {"r²SCAN+rVV10": 0.09, "HSE06-D3(BJ)": 0.32, "rev-vdW-DF2": 0.24, "RPBE": 0.97}, "agreement": "The slab's 3 methods with dispersion agree on the sign, and span 0.23 eV. RPBE, without dispersion, has the same sign as r²SCAN+rVV10.", "zero_point_term_to_add_eV": {"r²SCAN+rVV10": 0.01}}, {"quantity": "reverse barrier", "definition": "The energy of the saddle less that of the path's end.", "eV": {"r²SCAN+rVV10": 2.24, "HSE06-D3(BJ)": 2.32, "rev-vdW-DF2": 2.19, "RPBE": 2.09}, "agreement": "The slab's 3 methods with dispersion span 0.13 eV, or 6% of r²SCAN+rVV10's value.", "zero_point_term_to_add_eV": {"r²SCAN+rVV10": -0.08}}, {"quantity": "adsorption energy", "definition": "The energy of the adsorbed complex less that of the reactants apart. It's negative where the gas binds, before it reacts. Only places near the reacting sites were searched.", "eV": {"r²SCAN+rVV10": -0.84, "HSE06-D3(BJ)": -0.75, "rev-vdW-DF2": -0.71, "RPBE": -0.15}, "agreement": "The slab's 3 methods with dispersion agree on the sign, and span 0.13 eV, or 15% of r²SCAN+rVV10's value. RPBE, without dispersion, has the same sign as r²SCAN+rVV10.", "zero_point_term_to_add_eV": {"r²SCAN+rVV10": 0.11}}, {"quantity": "reaction energy", "definition": "The energy of the products apart less that of the reactants apart. It's negative where the step releases energy. The surface after was relaxed from this path's end, and may not be in its lowest form.", "eV": {"r²SCAN+rVV10": -1.85, "HSE06-D3(BJ)": -1.65, "rev-vdW-DF2": -1.68, "RPBE": -1.25}, "agreement": "The slab's 3 methods with dispersion agree on the sign, and span 0.20 eV, or 11% of r²SCAN+rVV10's value. RPBE, without dispersion, has the same sign as r²SCAN+rVV10.", "zero_point_term_to_add_eV": {"r²SCAN+rVV10": 0.07}}, {"quantity": "reaction energy before anything leaves", "definition": "The energy of the path's end less that of the reactants apart.", "eV": {"r²SCAN+rVV10": -2.15, "HSE06-D3(BJ)": -2.0, "rev-vdW-DF2": -1.94, "RPBE": -1.13}, "agreement": "The slab's 3 methods with dispersion agree on the sign, and span 0.21 eV, or 10% of r²SCAN+rVV10's value. RPBE, without dispersion, has the same sign as r²SCAN+rVV10.", "zero_point_term_to_add_eV": {"r²SCAN+rVV10": 0.09}}, {"quantity": "desorption energy of what leaves", "definition": "The energy of the products apart less that of the path's end. It includes the surface's relaxation afterwards, and no barrier to it was searched for.", "eV": {"r²SCAN+rVV10": 0.3, "HSE06-D3(BJ)": 0.35, "rev-vdW-DF2": 0.26, "RPBE": -0.13}, "agreement": "The slab's 3 methods with dispersion agree on the sign, and span 0.09 eV, or 30% of r²SCAN+rVV10's value. RPBE, without dispersion, has the opposite sign to r²SCAN+rVV10.", "zero_point_term_to_add_eV": {"r²SCAN+rVV10": -0.02}}], "rate_constants": {"about": "log₁₀ of rates in s⁻¹ over one saddle at one site, by harmonic transition-state theory. Each takes its method's energies, and r²SCAN+rVV10's quantum vibrations of the atoms that the zero-point terms cover, with those under 50 cm⁻¹ raised to that. The spread is that of the methods with dispersion. It isn't the whole error, since tunnelling, other paths, anharmonic motion and the other atoms' entropy are left out. None is given where a barrier is too low for the theory, or from a molecule that the method binds by under 3kT. They haven't been checked against measurements, and aren't rates of growth or etching.", "tables": [{"of": "From the gas over the saddle. It's for a free site and an ideal gas at 1 Torr, and holds while adsorbed molecules mostly desorb again. None is given where they would mostly fill the site.", "rates": [{"celsius": 100, "log10_per_second": {"r²SCAN+rVV10": 0.5, "HSE06-D3(BJ)": -2.7, "rev-vdW-DF2": -1.6, "RPBE": -11.4}, "spread_in_decades": 3.2}, {"celsius": 200, "log10_per_second": {"r²SCAN+rVV10": 0.6, "HSE06-D3(BJ)": -1.8, "rev-vdW-DF2": -1.0, "RPBE": -8.7}, "spread_in_decades": 2.4}, {"celsius": 300, "log10_per_second": {"r²SCAN+rVV10": 0.8, "HSE06-D3(BJ)": -1.3, "rev-vdW-DF2": -0.6, "RPBE": -6.9}, "spread_in_decades": 2.1}, {"celsius": 400, "log10_per_second": {"r²SCAN+rVV10": 0.9, "HSE06-D3(BJ)": -0.8, "rev-vdW-DF2": -0.3, "RPBE": -5.7}, "spread_in_decades": 1.7}]}, {"of": "From the adsorbed complex over the saddle. The molecule can desorb instead, so this doesn't rank gases by how readily they react.", "rates": [{"celsius": 100, "log10_per_second": {"r²SCAN+rVV10": 0.8, "HSE06-D3(BJ)": -1.2, "rev-vdW-DF2": 0.4, "RPBE": null}, "spread_in_decades": 2.0}, {"celsius": 200, "log10_per_second": {"r²SCAN+rVV10": 3.1, "HSE06-D3(BJ)": 1.5, "rev-vdW-DF2": 2.8, "RPBE": null}, "spread_in_decades": 1.6}, {"celsius": 300, "log10_per_second": {"r²SCAN+rVV10": 4.6, "HSE06-D3(BJ)": 3.3, "rev-vdW-DF2": 4.4, "RPBE": null}, "spread_in_decades": 1.3}, {"celsius": 400, "log10_per_second": {"r²SCAN+rVV10": 5.7, "HSE06-D3(BJ)": 4.6, "rev-vdW-DF2": 5.5, "RPBE": null}, "spread_in_decades": 1.1}]}, {"of": "Backwards from the path's end over the saddle. The molecule can desorb instead, so this doesn't rank gases by how readily they react.", "rates": [{"celsius": 100, "log10_per_second": {"r²SCAN+rVV10": -18.3, "HSE06-D3(BJ)": -19.3, "rev-vdW-DF2": -17.6, "RPBE": null}, "spread_in_decades": 1.7}, {"celsius": 200, "log10_per_second": {"r²SCAN+rVV10": -12.2, "HSE06-D3(BJ)": -13.1, "rev-vdW-DF2": -11.7, "RPBE": null}, "spread_in_decades": 1.4}, {"celsius": 300, "log10_per_second": {"r²SCAN+rVV10": -8.2, "HSE06-D3(BJ)": -9.0, "rev-vdW-DF2": -7.8, "RPBE": null}, "spread_in_decades": 1.2}, {"celsius": 400, "log10_per_second": {"r²SCAN+rVV10": -5.5, "HSE06-D3(BJ)": -6.1, "rev-vdW-DF2": -5.1, "RPBE": null}, "spread_in_decades": 1.0}]}]}, "notes": ["A separate search over sites and conformers found no product of this equation alone that lies more than 0.05 eV below this path's.", "HSE06-D3(BJ)'s exact exchange is on VASP's coarser grid (PRECFOCK = Fast). "], "states": {"about": "All of these are r²SCAN+rVV10's, unless a key names another method. An atom's number is its place in the cell, and a bonded neighbour is any atom within about 1.3 times the sum of the covalent radii, which at a saddle can be a mere contact. Energies count from the surface before the step, with any arriving gas far away. An imaginary wavenumber is from DFT's curvature along a direction that the optimiser's model gave, so its size is roughly a lower limit. Stiff vibrations are the harmonic ones above 1300 cm⁻¹, of the atoms around the reacting bonds alone. A slab's gap and edges are those of the whole thin slab at its k-points, surface states and underside included, so they aren't the material's own. Where a molecule has no bound empty level, its LUMO is a state of its box. The dipole is the whole cell's, and is positive where its positive end is on top. Bader's charges are from VASP's smooth valence density, in basins that critic2 found, and in tests lay up to 0.23 e from those of our DFT code (about 6% of Si's, and 10% of H's). ", "in_order": [{"state": "the surface before the step", "is": "a minimum", "lengths_Å": {"Al105–C106": 1.95}, "stiff_vibrations_per_cm": [1437, 1446, 3000, 3073, 3082, 3770], "bonded_neighbours_Å": {"Al105": "O103 1.72, O100 1.85, C106 1.95, Cl110 2.22", "C106": "H109 1.10, H108 1.10, H107 1.10, Al105 1.95"}, "bader_charges_e": {"Al105": 2.4, "C106": -0.69}, "gap_eV": {"r²SCAN+rVV10": 4.24, "HSE06-D3(BJ)": 5.29}, "band_edges_from_the_vacuum_eV": {"r²SCAN+rVV10": {"highest_filled": -6.36, "lowest_empty": -2.12}, "HSE06-D3(BJ)": {"highest_filled": -7.07, "lowest_empty": -1.78}}, "dipole_e_Å": 0.04}, {"state": "the arriving gas", "is": "a molecule of H₂O", "lengths_Å": {"O111–H112": 0.96}, "stiff_vibrations_per_cm": [1629, 3778, 3882], "bonded_neighbours_Å": {"O111": "H112 0.96, H113 0.96", "H112": "O111 0.96"}, "bader_charges_e": {"O111": -1.25, "H112": 0.62}, "homo_lumo_gap_eV": {"r²SCAN+rVV10": 7.19, "HSE06-D3(BJ)": 7.95}}, {"state": "the adsorbed complex", "is": "a minimum off the path, the lowest that was found with the gas whole, which may lie at another site", "energy_eV": -0.84, "lengths_Å": {"O111–H112": 0.97, "O111–Hf69": 2.51, "H113–Hf69": 2.64}, "bonded_neighbours_Å": {"Hf69": "8 O at 2.07 to 2.51", "O111": "H112 0.97, H113 0.98, Hf69 2.51", "H112": "O111 0.97", "H113": "O111 0.98"}, "bader_charges_e": {"Hf69": 2.65, "O111": -1.33, "H112": 0.66, "H113": 0.69, "sum over the atoms from the gas": 0.02}, "gap_eV": {"r²SCAN+rVV10": 4.29, "HSE06-D3(BJ)": 5.31}, "dipole_e_Å": 0.07, "other_bonds_since_the_reactants": "Hf69–O111 formed"}, {"state": "the path's start", "is": "a minimum", "energy_eV": -0.65, "lengths_Å": {"H112–C106": 2.97, "Al105–O111": 2.9, "O111–H112": 0.99, "Al105–C106": 1.96}, "other_bonds_since_the_reactants": "Hf71–O111 formed"}, {"state": "the saddle", "is": "a saddle", "energy_eV": 0.09, "lengths_Å": {"H112–C106": 1.31, "Al105–O111": 2.67, "O111–H112": 1.33, "Al105–C106": 2.1}, "angles_deg": {"O111–H112–C106": 174, "Al105–C106–H112": 65, "H112–O111–Al105": 44, "C106–Al105–O111": 66}, "imaginary_wavenumber_per_cm": 797, "bonded_neighbours_Å": {"Al105": "O103 1.70, O100 1.80, H112 1.94, C106 2.10, Cl110 2.16", "C106": "H108 1.09, H109 1.09, H107 1.10, H112 1.31, Al105 2.10", "O111": "H113 0.96, Hf71 2.15", "H112": "C106 1.31, Al105 1.94"}, "bader_charges_e": {"Al105": 2.44, "C106": -0.6, "O111": -1.3, "H112": 0.38}, "gap_eV": {"r²SCAN+rVV10": 4.27, "HSE06-D3(BJ)": 5.23}, "dipole_e_Å": 0.48, "other_bonds_since_the_reactants": "Hf71–O111 formed"}, {"state": "the path's end", "is": "a minimum", "energy_eV": -2.15, "lengths_Å": {"H112–C106": 1.09, "Al105–O111": 1.78, "O111–H112": 3.92, "Al105–C106": 5.49}, "bonded_neighbours_Å": {"Al105": "O103 1.71, O111 1.78, O100 1.80, Cl110 2.13", "C106": "H107 1.09, H112 1.09, H108 1.09, H109 1.09", "O111": "H113 0.96, Al105 1.78, Hf71 2.20", "H112": "C106 1.09"}, "bader_charges_e": {"Al105": 2.46, "C106": 0.01, "O111": -1.46, "H112": 0.03}, "gap_eV": {"r²SCAN+rVV10": 4.33, "HSE06-D3(BJ)": 5.36}, "dipole_e_Å": 0.22, "other_bonds_since_the_reactants": "Hf71–O111 formed"}, {"state": "the surface after the step", "is": "a minimum", "lengths_Å": {"Al105–O111": 1.78}, "stiff_vibrations_per_cm": [3699, 3901], "bonded_neighbours_Å": {"Al105": "O103 1.71, O111 1.78, O100 1.80, Cl110 2.13", "O111": "H113 0.96, Al105 1.78, Hf71 2.19"}, "bader_charges_e": {"Al105": 2.46, "O111": -1.47}, "gap_eV": {"r²SCAN+rVV10": 4.33, "HSE06-D3(BJ)": 5.34}, "band_edges_from_the_vacuum_eV": {"r²SCAN+rVV10": {"highest_filled": -6.13, "lowest_empty": -1.8}, "HSE06-D3(BJ)": {"highest_filled": -6.82, "lowest_empty": -1.48}}, "dipole_e_Å": 0.22, "other_bonds_since_the_reactants": "Hf71–O111 formed"}, {"state": "the leaving gas", "is": "a molecule of CH₄", "lengths_Å": {"H112–C106": 1.09}, "bonded_neighbours_Å": {"C106": "H109 1.09, H108 1.09, H112 1.09, H107 1.09", "H112": "C106 1.09"}, "bader_charges_e": {"C106": 0.05, "H112": -0.05}, "homo_lumo_gap_eV": {"r²SCAN+rVV10": 9.67, "HSE06-D3(BJ)": 10.15}}]}, "structures": {"about": "Positions in Å of the reacting groups and the atoms that hold them, with the vacuum along +z. The slab is periodic in its plane, so two bonded atoms may be printed a cell apart. The minima and saddles are r²SCAN+rVV10's.", "the path's start": "Hf71 7.46 6.64 15.40; O100 6.42 7.79 16.93; O103 5.22 5.68 18.35; Al105 5.87 7.27 18.61; C106 7.38 7.39 19.86; H107 7.11 7.98 20.74; H108 8.26 7.89 19.43; H109 7.70 6.42 20.25; Cl110 4.35 8.79 19.02; O111 7.85 5.51 17.42; H112 6.97 5.28 17.82; H113 8.35 5.97 18.12", "the saddle": "Hf71 7.45 6.67 15.46; O100 5.99 7.89 16.78; O103 4.99 5.67 18.43; Al105 5.57 7.26 18.41; C106 7.17 7.57 19.74; H107 6.43 7.29 20.50; H108 7.27 8.66 19.71; H109 8.10 7.16 20.12; Cl110 4.19 8.72 19.21; O111 7.90 6.30 17.54; H112 7.46 6.93 18.63; H113 8.86 6.26 17.62", "the path's end": "Hf71 7.43 6.66 15.37; O100 5.73 7.86 16.28; O103 4.96 5.92 18.36; Al105 5.90 7.30 17.98; C106 9.01 2.80 17.62; H107 8.62 2.58 18.61; H108 9.68 3.66 17.68; H109 9.58 1.94 17.26; Cl110 5.80 8.97 19.30; O111 7.56 6.84 17.56; H112 8.20 3.03 16.92; H113 8.39 6.90 18.03"}, "notes_on_the_results": {"doubts": ["In the adsorbed complex, from which the barrier counts, the gas is bonded to Hf69 and not to the reacting site. By the saddle that hold has given way to Hf71–O111, and the value includes that change."]}, "run_times": ["search for the lowest product with the learned potential PET-MAD and D3(BJ), 2 runs (113 to 115 atoms): 508 to 564 s each on 16 vCPUs (AMD EPYC).", "first guesses at the step's saddles with the learned potential PET-MAD and D3(BJ), 2 runs (113 to 115 atoms): 485 to 582 s each on 16 vCPUs (AMD EPYC).", "relaxations with a learned potential, and not DFT, 3 runs (108 to 113 atoms): 33 to 51 s each on one shared H100.", "checks of the proposed structures with the learned potential PET-MAD and D3(BJ), 3 runs (113 to 115 atoms): 57 to 424 s each on 8 vCPUs (AMD EPYC, Intel Xeon).", "r²SCAN+rVV10 relaxation in VASP, with the learned potential PET-MAD choosing the steps, 13 runs (105 to 113 atoms): 298 to 977 s each on 32 vCPUs (AMD EPYC, Intel Xeon).", "r²SCAN+rVV10 single point in VASP, after a rough start in RPBE, 16 runs (105 to 113 atoms): 233 to 469 s each on 32 vCPUs (AMD EPYC, Intel Xeon).", "r²SCAN+rVV10 relaxation of a molecule in VASP, with the learned potential PET-MAD choosing the steps, 4 runs (3 to 10 atoms): 92 to 507 s each on 8 vCPUs (AMD EPYC, Intel Xeon).", "r²SCAN+rVV10 single point of a molecule in VASP, after a rough start in RPBE, 4 runs (3 to 10 atoms): 86 to 121 s each on 8 vCPUs (AMD EPYC, Intel Xeon).", "search for the step's paths with the learned potential PET-MAD and D3(BJ) (113 atoms): 4,668 s on 16 vCPUs (AMD EPYC).", "searches for saddles and their ends with a learned potential, and not DFT, 3 runs (113 atoms): 35 to 528 s each on one shared H100.", "turning groups about their bonds, with no energies: 2 s on 4 vCPUs (Intel Xeon).", "r²SCAN+rVV10 search for saddles and their ends in VASP, with the learned potential PET-MAD choosing the steps (113 atoms): 8,732 s on 32 vCPUs (Intel Xeon).", "rev-vdW-DF2 single point of a molecule in VASP, after a rough start in RPBE, 2 runs (3 to 5 atoms): 31 to 33 s each on 8 vCPUs (AMD EPYC).", "RPBE single point of a molecule in VASP, after a rough start in RPBE, 2 runs (3 to 5 atoms): 17 to 20 s each on 8 vCPUs (AMD EPYC).", "HSE06-D3(BJ) single point of a molecule in VASP, after a rough start in RPBE, 2 runs (3 to 5 atoms): 25 to 29 s each on 8 vCPUs (AMD EPYC).", "rev-vdW-DF2 single point in VASP, after a rough start in RPBE, 5 runs (108 to 113 atoms): 292 to 442 s each on 16 vCPUs (AMD EPYC, Intel Xeon).", "RPBE single point in VASP, after a rough start in RPBE, 5 runs (108 to 113 atoms): 244 to 427 s each on 16 vCPUs (AMD EPYC, Intel Xeon).", "HSE06-D3(BJ) single point in VASP, after a rough start in RPBE, 5 runs (108 to 113 atoms): 920 to 1,433 s each on 32 vCPUs (AMD EPYC, Intel Xeon).", "r²SCAN+rVV10 force constants by finite differences in VASP, 5 runs (108 to 113 atoms): 4,265 to 9,705 s each on 32 vCPUs (AMD EPYC).", "r²SCAN+rVV10 force constants by finite differences in VASP, 2 runs (3 to 5 atoms): 363 to 693 s each on 8 vCPUs (AMD EPYC)."]}